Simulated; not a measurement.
{"formula": "Sb2Te3", "space_group": "R-3m", "property": "sound speeds, the Debye temperature, and rough estimates of the thermal conductivity", "method": {"name": "Christoffel's equation for sound, starting from the crystal as relaxed in BLYP", "program": "dft", "in_general": "The elastic constants, from strained cells in the ground state's own method, give the speeds and the Debye temperature. Cahill's model gives the conductivity of a glass, and Slack's formula a rough one for the crystal, with no scattering calculated and the anharmonicity guessed from Poisson's ratio. In our test on 51 measured crystals, with r²SCAN's elastic constants, Slack's was typically off by a factor of 2.6, either way. The ground state's own program gives the stresses. Our own scripts fit the elastic constants to them, and apply the published formulas."}, "caution": "Some of these results are doubtful; see the notes after them.", "values": {"longitudinal_sound_speed_of_a_polycrystal_in_km/s": null, "shear_sound_speed_of_a_polycrystal_in_km/s": null, "Debye_mean_of_the_sound_speeds_in_km/s": null, "highest_sound_speed_in_any_direction_in_km/s": null, "lowest_sound_speed_in_any_direction_in_km/s": null, "acoustic_impedance_of_a_polycrystal_in_MRayl": null, "Debye_temperature_from_the_elastic_constants_in_K": null, "least_lattice_thermal_conductivity_at_300_K_by_Cahill's_model_in_W/(m_K)": null, "lattice_thermal_conductivity_at_300_K_by_Slack's_formula_in_W/(m_K)": null}, "structure": {"cell": {"a": 4.456, "c": 49.912}, "sites": [["Sb", "6c", 0, 0, 0.3746], ["Te", "3a", 0, 0, 0], ["Te", "6c", 0, 0, 0.2582]], "relaxed_in": "BLYP", "starting_structure": "a measured one from the Crystallography Open Database"}, "notes_on_the_results": {"notes": ["Sound, from the elastic constants by the DFT code's BLYP: there are no speeds to give.", "Elastic constants in GPa (atoms relaxed under strains of about 1%, x along a and y in the plane of a and b): C₁₁ = 32.8, C₁₂ = 6.7, C₁₃ = 0.0, C₃₃ = 0.4, C₄₄ = 0.2, C₁₄ = −0.2.", "Hill's mean would give a bulk modulus of 4.6 GPa and a shear modulus of 3.5 GPa. Those may be far off, and don't count as results, since the strain ε₃ costs too little to tell whether the crystal is mechanically stable."], "on_the_method": {"caveats": ["Its layers, chains or molecules are all but unbound in this functional, so its volume probably depends on where the relaxation stopped."]}}, "run_times": {"this_calculation": ["BLYP relaxation in a fixed cell for the elastic constants, 4 runs (5 atoms, 200 k-points, cell with vacuum): from 10 s (3 steps) to 15 s (4 steps) on 16 vCPUs (Intel Xeon), summing to 50 s.", "BLYP relaxation in a fixed cell for the elastic constants (5 atoms, 200 k-points, cell with vacuum, 2 steps): 9 s on 4 vCPUs (Intel Xeon).", "BLYP single point for the elastic constants (5 atoms, 200 k-points, cell with vacuum): 12 s on 4 vCPUs (Intel Xeon).", "Together these used 15 vCPU-minutes."]}}